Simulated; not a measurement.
{"formula": "Y6BiSe4", "space_group": "Cmcm", "property": "relaxed structure and formation energy", "method": {"name": "r²SCAN+rVV10", "program": "dft"}, "notes": ["A learned potential took the relaxation's first steps, and DFT finished it. No distortion of lower symmetry was looked for, except any that an order of spins or orbitals brings, so the crystal may be unstable against one.", "The values with spin–orbit coupling rest on a further run, with no atom moved. All the others leave it out.", "The hull is built from a list of measured and predicted phases of these elements, in the same method. Most of those were relaxed by a learned potential and then loosely by DFT, which in a few left the potential's cell as it was.", "In our tests the cohesive energies of 22 transition metals missed by 0.4 eV per atom on average, and a compound carries its elements' errors in proportion.", "Without spin–orbit coupling, which lowers free atoms of Tl, Pb, Bi and Po, the cohesive energy is too high.", "The states at the Fermi level are averaged over about 0.1 eV.", "A label such as Y1 counts that element's sites, in the structure's order.", "The formation energy is relative to hcp Y (ferromagnetic in r²SCAN+rVV10, unlike the real metal; the moments lower that metal by about 40 meV per Y atom), rhombohedral Bi and trigonal Se.", "Our list of phases has no other structure of this formula, so none was compared."], "values": {"formation_energy_eV_per_atom": -1.696, "energy_above_hull_meV_per_atom": 4, "cohesive_energy_eV_per_atom": 5.28, "band_gap_eV": 0.0, "states_at_fermi_level_per_eV_per_atom": 0.55, "unenhanced_sommerfeld_coefficient_mJ_per_K2_per_mol_of_atoms": 1.3, "density_g_per_cm3": 6.26, "volume_Å3_per_atom": 25.52, "magnetic_order": "none", "formation_energy_with_spin_orbit_eV_per_atom": -1.688, "band_gap_with_spin_orbit_eV": 0.0, "states_at_fermi_level_with_spin_orbit_per_eV_per_atom": 0.55, "dimensions_of_bonding": 3, "is_polar": false, "nearest_neighbours_Å": {"Y–Se": 2.78, "Y–Bi": 3.1}, "neighbours": {"Y1": "6 Se (2 at 2.79 and 4 at 2.88 Å) [YSe₆ octahedron]", "Y2": "2 Se at 2.78 Å (144° apart) and 2 Bi at 3.10 Å [YSe₂Bi₂, with angles of 82, 104 and 144°]", "Y3": "5 Se (2 at 2.86, 2 at 2.91 and 1 at 2.97 Å) and 1 Bi at 3.46 Å", "Y4": "3 Se (2 at 2.85 and 1 at 2.88 Å), 2 Bi at 3.18 Å and 1 Y at 3.64 Å", "Bi": "8 Y (2 at 3.10, 4 at 3.18 and 2 at 3.46 Å)", "Se1": "6 Y at 2.78 to 2.86 Å", "Se2": "6 Y (3 at 2.88, 2 at 2.91 and 1 at 2.97 Å)"}, "lowest_mixture_of_other_formulas": [{"formula": "YSe", "space_group": "Fm-3m", "share_of_atoms": 0.727, "formation_energy_eV_per_atom": -2.041, "structure_is_from": "the Materials Project"}, {"formula": "Y5Bi3", "space_group": "Pnma", "share_of_atoms": 0.242, "formation_energy_eV_per_atom": -0.889, "structure_is_from": "the Materials Project"}, {"formula": "Y", "share_of_atoms": 0.03}], "energy_above_that_mixture_meV_per_atom": 4}, "structure": {"cell": {"a": 4.088, "b": 13.253, "c": 20.723}, "sites": [["Y", "4a", 0, 0, 0], ["Y", "4c", 0, 0.1531, 0.25], ["Y", "8f", 0, 0.2681, 0.5951], ["Y", "8f", 0, 0.451, 0.1621], ["Bi", "4c", 0, 0.829, 0.25], ["Se", "8f", 0, 0.0877, 0.1226], ["Se", "8f", 0, 0.358, 0.0363]], "relaxed_in": "r²SCAN+rVV10", "before_relaxation": {"source": "a calculated one from the Alexandria database", "space_group": "Cmcm", "cell": {"a": 4.111, "b": 13.336, "c": 20.917}, "sites": [["Y", "4a", 0, 0, 0], ["Y", "4c", 0, 0.1504, 0.25], ["Y", "8f", 0, 0.2704, 0.5938], ["Y", "8f", 0, 0.4502, 0.162], ["Bi", "4c", 0, 0.8278, 0.25], ["Se", "8f", 0, 0.0868, 0.1228], ["Se", "8f", 0, 0.3578, 0.0367]]}}, "notes_on_the_results": {"notes": ["Through its 2 to 6 Se, each Y shares edges with 0 to 12 Y, and corners with 6 to 10 Y (Y–Se–Y 82 to 178°). That count leaves out Bi.", "The relaxed crystal is itself among the listed phases, one from Alexandria.", "No lower state came from starting with parallel or opposed spins."], "on_the_method": {"known_error": "On compounds with a large volume per atom in our tests, it missed measured formation enthalpies by 0.06 eV per atom and volumes by 1.7% on average. Its competing phases and elements may have used any of our builds. Put on one zero, their energies agreed within 0.13 meV per atom in nine of ten, but about one magnetic run in fifty ended in another state."}}, "run_times": {"relaxation_and_ground_state": ["The learned potential PET-MAD, first guess at the structure, which DFT may not use (22 atoms): 17 s on 4 vCPUs (AMD EPYC).", "r²SCAN+rVV10 single point, 14 runs: from 7 s (22 atoms, 54 k-points, light settings) to 43 s (44 atoms, 48 k-points, spin-polarised, light settings) on 16 vCPUs, summing to 5.6 min.", "r²SCAN+rVV10 relaxation (22 atoms, 96 k-points, 5 steps): 69 s on 16 vCPUs (Intel Xeon).", "r²SCAN+rVV10 single point with band energies (22 atoms, 80 k-points, bands at 90 k-points): 28 s on 16 vCPUs (AMD EPYC).", "r²SCAN+rVV10 single point with density of states (22 atoms, 54 k-points, 432-point k-mesh for the density of states): 26 s on 16 vCPUs (AMD EPYC).", "r²SCAN+rVV10+SOC single point with density of states (22 atoms, 54 k-points, 432-point k-mesh for the density of states): 82 s on 16 vCPUs (AMD EPYC).", "Together these used 2.4 vCPU-hours."]}}